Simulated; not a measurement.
{"formula": "La6As3P2S", "space_group": "C2/m", "property": "orbital make-up of the electronic states", "method": {"name": "r²SCAN+rVV10, with Löwdin's projections of the states", "program": "our DFT code", "known_error": "In our tests on 61 crystals, our DFT code and VASP agreed within 0.05 eV on a centre and 1 point on a share nine times in ten, but another choice of orbitals often changes a share by 10 to 60% of itself, and typically moves a centre by 0.1 eV, or by 0.3 for an early metal's d and 0.7 for a metal's p."}, "notes": ["Our DFT code projects the states on free atoms' orbitals, made orthogonal by Löwdin's method, and our own script averages over energy, so counts and shares are approximate.", "A shell's centre is the mean energy of the middle 80% of its filled states, over all its element's atoms, and its marks are the means around their 10% and 90% points. Its count includes its share of the bonds, so a formally empty shell has one too.", "Energies are from the Fermi level, and states are counted down to −12 eV, or −17 for La 5d, As 4s, As 4p, P 3p and S 3p. A shell may have gaps between its marks, so its centre is a mean and needn't be a level. Weight in a distant band can pull a mark far out, and the centre too.", "Densities of states are of both spins, and are converged to about 5%, except beside narrow peaks and in dips. Those at the Fermi level are averaged over about 0.1 eV, so beside a steep edge they take in its tail.", "The rest of the states lies in shells that aren't named, such as most elements' outer s, or in no orbital, as between the atoms. Most metals' empty p shells aren't projected on, so their neighbours' counts and shares take in part of that weight.", "The d shell of La is wide enough to take in part of the neighbours' states, so its weight in the filled states and at the Fermi level can be too high.", "The f shell of La is empty in the free atom, so its count is mixed in from other states, and its weight in the filled states and at the Fermi level depends much on the projection."], "values": {"filled_shells": {"La 5d": {"electrons_per_atom": 1.9, "centre_eV": null, "lower_mark_eV": null, "upper_mark_eV": -1.2}, "La 4f": {"electrons_per_atom": 0.2, "centre_eV": -2.0, "lower_mark_eV": -5.1, "upper_mark_eV": -0.9}, "As 4s": {"electrons_per_atom": 1.5, "centre_eV": -10.2, "lower_mark_eV": -10.4, "upper_mark_eV": -9.8}, "As 4p": {"electrons_per_atom": 3.8, "centre_eV": -2.18, "lower_mark_eV": -3.1, "upper_mark_eV": -1.5}, "P 3p": {"electrons_per_atom": 3.9, "centre_eV": -2.29, "lower_mark_eV": -3.2, "upper_mark_eV": -1.5}, "S 3p": {"electrons_per_atom": 4.6, "centre_eV": -4.17, "lower_mark_eV": -4.5, "upper_mark_eV": -3.1}}, "states_at_the_fermi_level_per_eV_per_atom": 0.2, "mean_states_per_eV_per_atom_in_ranges_from_the_fermi_level": {"−1.5 to 0 eV": 0.2, "−0.3 to 0 eV": 0.17, "0 to 0.3 eV": 0.27, "0 to 1.5 eV": 0.51}, "shares_at_the_fermi_level_percent": {"La 5d": 75, "La 4f": 9, "As 4p": 7, "P 3p": 4, "S 3p": 1, "the rest": 3}, "states_at_the_fermi_level_per_eV_per_atom_of_its_element": {"La 5d": 0.3, "La 4f": 0.036, "As 4s": 0.001, "As 4p": 0.056, "P 3p": 0.053, "S 3p": 0.029}}, "structure": {"cell": {"a": 18.732, "b": 4.305, "c": 8.6, "beta": 103.2}, "sites": [["La", "4i", 0.1669, 0, 0.5874], ["La", "4i", 0.1682, 0, 0.0804], ["La", "4i", 0.4987, 0, 0.2485], ["As", "2a", 0, 0, 0], ["As", "4i", 0.3344, 0, 0.6657], ["P", "4i", 0.3346, 0, 0.1689], ["S", "2c", 0, 0, 0.5]], "relaxed_in": "r²SCAN+rVV10", "starting_structure": "a calculated one from the Alexandria database"}, "ground_state": {"method": "r²SCAN+rVV10", "program": "our DFT code", "energy_above_hull_meV_per_atom": 7, "magnetic_order": "none"}, "notes_on_the_results": {"notes": ["Part of La 5d lies far down, among the s bands, which pull its lower mark down to −8.6 eV, and can pull its centre too, which comes out at −2.90 eV, so neither is given as a value.", "Within 1.5 eV of the Fermi level the density of states, per eV and atom and averaged over about 0.1 eV, is highest (0.93) at the upper end of that range. Within 1.5 eV of the Fermi level it is lowest (0.010) at −0.80 eV."]}, "run_times": {"this_property": ["Our DFT code, r²SCAN+rVV10 single point with density of states (12 atoms, 405 k-points, 2,048-point k-mesh for the density of states): 2.3 min on 16 vCPUs (AMD EPYC)."]}}